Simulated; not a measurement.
{"formula": "BaSrMn2O5", "space_group": "P4/mmm", "property": "phonon spectrum", "method": {"name": "harmonic phonons by finite displacements in r²SCAN+U", "program": "The DFT code for the forces and phonopy 4.13 for the interpolation, with our own scripts for the force constants and sums", "known_error": "In our tests of r²SCAN on magnetic insulators, mostly with a U, the highest optical frequency at Γ, without any longitudinal shift, was typically 1% from the measured one and at worst 35% (17 crystals), and the entropy, which lacks the spins' part, up to 22% too low (4)."}, "notes": ["The force constants are from frozen waves at 8 distinct wavevectors, on a superlattice that is at least 10 Å across.", "The LO–TO splitting is from Born charges and ε∞ found by perturbation theory with PBEsol+U, on the crystal as relaxed in PBEsol+U, with a U of 3.9 eV on Mn, so the longitudinal modes and the highest frequency are less sure than the rest.", "The optical frequencies at Γ are without the shift of the longitudinal modes.", "The sums over the modes are given whether or not the crystal survives to each temperature, and leave out anharmonicity, thermal expansion and the spins' part.", "An instability between the calculated wavevectors could be missed, as could a weak one to a uniform strain.", "The Debye temperature is that of a Debye spectrum with the same mean frequency, and can lie far from the usual one, which rests on the sound waves.", "The dispersion's lines are in the reciprocal axes of the conventional cell, and run from Γ up to the wave that doubles the primitive cell. A point with * is interpolated, which is least sure for the lowest branches, and can make a real mode imaginary. At ζ = 0 the longitudinal modes have their shift for that direction.", "The remaining notes are on the crystal's structure and ground state.", "In our tests on oxides, the gap in r²SCAN with a U missed measured ones by 0.5 eV on average, and was about as often too wide as too narrow.", "r²SCAN+U can choose the wrong magnetic order, or give one to a crystal that really has none."], "values": {"has_imaginary_modes": false, "highest_frequency_cm-1": 697, "optical_frequencies_at_gamma_cm-1": [111, 111, 136, 155, 155, 188, 188, 207, 219, 232, 280, 293, 293, 329, 329, 335, 335, 335, 432, 480, 480, 483, 483, 557], "highest_longitudinal_frequency_at_gamma_cm-1": 654, "frequencies_at_zone_boundary_cm-1": {"Z": [64, 64, 81, 81, 96, 133, 158, 158, 180, 191, 191, 230, 267, 272, 294, 294, 331, 331, 334, 334, 411, 440, 481, 481, 482, 482, 600], "X": [85, 102, 128, 133, 135, 165, 172, 211, 223, 239, 243, 255, 294, 305, 315, 329, 344, 348, 360, 399, 406, 438, 446, 464, 485, 632, 638], "R": [86, 102, 125, 135, 136, 138, 206, 210, 218, 219, 224, 287, 290, 316, 322, 329, 341, 351, 357, 369, 439, 442, 443, 450, 485, 617, 650], "M": [88, 110, 110, 155, 162, 162, 185, 209, 221, 221, 239, 270, 270, 293, 334, 334, 345, 345, 369, 369, 392, 396, 445, 485, 487, 689, 693], "A": [93, 114, 114, 152, 162, 162, 189, 205, 205, 206, 233, 285, 285, 296, 325, 325, 356, 356, 362, 362, 393, 396, 455, 476, 488, 684, 697]}, "dispersion_cm-1": {"(ζ, 0, 0)": {"ζ = 0": [0, 0, 0, 111, 114, 136, 155, 155, 188, 191, 207, 219, 232, 280, 293, 298, 329, 335, 335, 335, 413, 432, 480, 480, 483, 557, 654], "ζ = 1/4*": [70, 89, 113, 118, 120, 135, 179, 197, 198, 220, 226, 240, 244, 271, 311, 326, 329, 342, 348, 380, 415, 436, 469, 471, 488, 603, 659], "ζ = 1/2": [85, 102, 128, 133, 135, 165, 172, 211, 223, 239, 243, 255, 294, 305, 315, 329, 344, 348, 360, 399, 406, 438, 446, 464, 485, 632, 638]}, "(ζ, ζ, 0)": {"ζ = 0": [0, 0, 0, 111, 114, 136, 155, 155, 188, 191, 207, 219, 232, 280, 293, 298, 329, 335, 335, 335, 413, 432, 480, 480, 483, 557, 654], "ζ = 1/4": [82, 85, 119, 129, 135, 153, 184, 211, 228, 233, 244, 253, 258, 278, 315, 316, 326, 330, 338, 406, 414, 440, 447, 461, 495, 657, 684], "ζ = 1/2": [88, 110, 110, 155, 162, 162, 185, 209, 221, 221, 239, 270, 270, 293, 334, 334, 345, 345, 369, 369, 392, 396, 445, 485, 487, 689, 693]}, "(0, 0, ζ)": {"ζ = 0": [0, 0, 0, 111, 111, 150, 155, 155, 188, 188, 219, 232, 233, 280, 293, 293, 329, 329, 335, 335, 415, 432, 480, 480, 483, 483, 597], "ζ = 1/4*": [37, 37, 58, 100, 100, 147, 157, 157, 189, 189, 198, 224, 258, 277, 293, 293, 330, 330, 335, 335, 413, 436, 480, 480, 482, 482, 599], "ζ = 1/2": [64, 64, 81, 81, 96, 133, 158, 158, 180, 191, 191, 230, 267, 272, 294, 294, 331, 331, 334, 334, 411, 440, 481, 481, 482, 482, 600]}}, "density_of_states": {"bin_width_cm-1": 40, "percent_of_modes": [0, 2, 9, 12, 5, 14, 8, 8, 14, 4, 7, 7, 4, 0, 0, 1, 3, 2]}, "mean_frequency_cm-1": 303, "mean_frequency_by_element_cm-1": {"Ba": 113, "Sr": 159, "Mn": 277, "O": 380}, "debye_temperature_of_the_mean_frequency_K": 581, "widest_gap_cm-1": 0, "zero_point_energy_meV_per_atom": 56.3, "vibrational_free_energy_meV_per_atom": {"50 K": 56, "100 K": 55, "200 K": 45, "298 K": 27, "600 K": -68, "1000 K": -249}, "vibrational_entropy_J_per_K_mol_atoms": {"50 K": 1.2, "100 K": 5.0, "200 K": 14.0, "298 K": 21.5, "600 K": 37.1, "1000 K": 49.5}, "isochoric_heat_capacity_J_per_K_mol_atoms": {"50 K": 2.9, "100 K": 8.9, "200 K": 17.0, "298 K": 20.5, "600 K": 23.7, "1000 K": 24.5}, "isochoric_specific_heat_at_298_K_J_per_g_K": 0.445, "mean_on_site_force_constant_N_per_m": {"Ba": 121, "Sr": 146, "Mn": 282, "O": 154}, "rms_displacement_along_one_axis_at_298_K_Å": {"Ba": 0.074, "Sr": 0.068, "Mn": 0.058, "O": 0.079}, "rms_displacement_along_one_axis_at_0_K_Å": {"Ba": 0.035, "Sr": 0.037, "Mn": 0.036, "O": 0.057}, "rms_displacement_by_axis_at_298_K_Å": {"Ba": {"c": 0.085, "perpendicular to c": 0.069}, "Sr": {"c": 0.07, "perpendicular to c": 0.067}, "Mn": {"c": 0.062, "perpendicular to c": 0.056}, "O": {"c": 0.089, "perpendicular to c": 0.074}}}, "structure": {"cell": {"a": 3.866, "c": 7.925}, "sites": [["Ba", "1a", 0, 0, 0], ["Sr", "1b", 0, 0, 0.5], ["Mn", "2h", 0.5, 0.5, 0.2542], ["O", "1c", 0.5, 0.5, 0], ["O", "4i", 0, 0.5, 0.2871]], "relaxed_in": "r²SCAN+U (U = 1.7 eV on Mn)", "starting_structure": "a calculated one from the Alexandria database"}, "ground_state": {"method": "r²SCAN+U", "program": "dft", "energy_above_hull_meV_per_atom": 29, "magnetic_order": "antiferromagnetic"}, "notes_on_the_results": {"notes": ["The zone's boundary is listed only where a wave doubles the cell. The softest mode there has 70% of its kinetic energy on Ba, 18% on Mn and 12% on O, and moves the atoms mostly perpendicular to c. Ba moves furthest.", "The spectrum has no gap wider than 6 cm⁻¹.", "The forces are those of its calculated antiferromagnetic order at 0 K."]}, "run_times": {"this_property": ["r²SCAN+U single point (18 atoms, 128 k-points, spin-polarised): 38 s on 4 vCPUs (Intel Xeon).", "r²SCAN+U single point, 38 runs (spin-polarised): from 13 s (18 atoms, 128 k-points) to 2.0 min (36 atoms, 64 k-points) on 16 vCPUs, summing to 28 min.", "PBEsol+U single point, 5 runs (18 atoms, spin-polarised): from 5 s (36 k-points, light settings) to 14 s (150 k-points) on 4 vCPUs, summing to 48 s.", "PBEsol+U search for the lowest filling of the orbitals, 2 runs (18 atoms, 18 k-points, spin-polarised, light settings): 6 to 7 s each on 4 vCPUs (Intel Xeon).", "PBEsol+U relaxation (18 atoms, 36 k-points, spin-polarised, 6 steps): 15 s on 4 vCPUs (AMD EPYC).", "PBEsol+U single point with band energies (18 atoms, 150 k-points, bands at 45 k-points, spin-polarised): 15 s on 16 vCPUs (Intel Xeon).", "PBEsol+U single point with band energies (18 atoms, 150 k-points, bands at 3 k-points, spin-polarised): 17 s on 4 vCPUs (Intel Xeon).", "PBEsol+U DFPT permittivity and Born charges with their ground state (18 atoms, 96 k-points, further k-points of its own for the field's response, spin-polarised): 48 s on 16 vCPUs (Intel Xeon).", "phonopy, phonon spectrum and thermal properties from given force constants (9 atoms): 2 s on 4 vCPUs (Intel Xeon).", "phonopy, phonon density of states from given force constants (9 atoms): 1 s on 4 vCPUs (Intel Xeon).", "phonopy, phonon dispersion from given force constants (9 atoms): 2 s on 4 vCPUs (Intel Xeon).", "Together these used 7.9 vCPU-hours."]}}